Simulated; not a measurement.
{"formula": "TaRu5Ga4", "space_group": "P4/mmm", "property": "electric field gradients and quadrupole couplings", "method": {"name": "r²SCAN", "program": "dft", "known_error": "In our tests on 74 crystals, none a known magnet or with a U, 83 quadrupole couplings lay typically 10% from the measured ones, but small ones can be far off, and in four salts with nearly degenerate d orbitals Fe's Mössbauer splittings were mostly 1.6 to 3 times too large."}, "notes": ["The gradients are for atoms at rest. Vzz is the tensor's principal value of largest size. A coupling is the size of eQVzz/h, for the isotope's tabulated quadrupole moment Q (Stone, IAEA, INDC(NDS)-0833, 2021). A site's number counts its element's sites in the structure's order.", "Spin–orbit coupling is left out, which can move the gradients at and beside Ta. In our tests it moved some heavy elements' by next to nothing, and Bi's in Bi₂Se₃ by over half.", "The gradients are those of the magnetic state, whose order, uneven filling of the orbitals or slight distortion can give a site a gradient or an asymmetry that the structure's symmetry forbids. Where it makes a site's atoms differ, the largest is given. An NQR line leaves out the hyperfine field of that order, which would split it."], "caution": "Some of these results are doubtful; see the notes after them.", "structure": {"cell": {"a": 3.062, "c": 14.918}, "sites": [["Ta", "1a", 0, 0, 0], ["Ru", "1d", 0.5, 0.5, 0.5], ["Ru", "2h", 0.5, 0.5, 0.1031], ["Ru", "2h", 0.5, 0.5, 0.3008], ["Ga", "2g", 0, 0, 0.2075], ["Ga", "2g", 0, 0, 0.4017]], "relaxed_in": "r²SCAN", "starting_structure": "a calculated one from the Alexandria database"}, "values": {"sites": {"Ta": {"Vzz_1e21_V_per_m2": 12.4, "asymmetry": 0.0, "isotope": "181Ta", "quadrupole_coupling_size_MHz": 950, "highest_NQR_line_MHz": 204}, "Ru1": {"Vzz_1e21_V_per_m2": -1.97, "asymmetry": 0.0, "isotope": "101Ru", "quadrupole_coupling_size_MHz": 21.9, "highest_NQR_line_MHz": 6.56}, "Ru2": {"Vzz_1e21_V_per_m2": -3.79, "asymmetry": 0.0, "isotope": "101Ru", "quadrupole_coupling_size_MHz": 42.1, "highest_NQR_line_MHz": 12.6}, "Ru3": {"Vzz_1e21_V_per_m2": -1.73, "asymmetry": 0.0, "isotope": "101Ru", "quadrupole_coupling_size_MHz": 19.3, "highest_NQR_line_MHz": 5.78}, "Ga1": {"Vzz_1e21_V_per_m2": -0.49, "asymmetry": 0.0, "Vzz_axis": "along c", "isotope": "69Ga", "quadrupole_coupling_size_MHz": 2.03, "highest_NQR_line_MHz": 1.02}, "Ga2": {"Vzz_1e21_V_per_m2": 0.11, "asymmetry": 0.0, "Vzz_axis": "along c (towards a neighbouring Ga)", "isotope": "69Ga", "quadrupole_coupling_size_MHz": 0.451, "highest_NQR_line_MHz": 0.225}}}, "ground_state": {"method": "r²SCAN", "program": "dft", "energy_above_hull_meV_per_atom": 57, "magnetic_order": "ferromagnetic", "kind_of_order_is_decided_in_this_method": false}, "notes_on_the_results": {"notes": ["At Ga1, a coarser mesh of k-points changes the gradient by 5%.", "At Ga2, a coarser mesh of k-points changes the gradient by 34%.", "By Löwdin's projections, Ga1's p orbital along the axis of Vzz holds 0.78 electrons, and the two across it 0.73 each on average; Ga2's p orbital along the axis of Vzz holds 0.71 electrons, and the two across it 0.72 each on average. These counts move charge from anions to cations, so they compare only between sites with like neighbours, and to about 0.03 electron. In our tests an imbalance of under 0.2 electron followed the gradient poorly.", "At Ta, Ru1, Ru2 and Ru3, a coarser mesh of k-points may change the gradient by up to a quarter, or by 0.04 × 10²¹ V/m² where it is small.", "The remaining notes are on the crystal's structure and ground state.", "The magnetic order is undecided, since the lowest states are too close to rank with confidence. DFT often gives a metal weak moments that the real one lacks, so this one's may not be real."]}, "run_times": {"this_property": ["r²SCAN single point with electric field gradients, 2 runs (10 atoms, spin-polarised): 60 s (1,350 k-points) and 65 s (2,888 k-points) on 16 vCPUs (AMD EPYC).", "r²SCAN single point (10 atoms, 676 k-points, spin-polarised): 37 s on 16 vCPUs (AMD EPYC).", "Together these used 43 vCPU-minutes."]}}